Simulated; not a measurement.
{"material": "amorphous Sn₇₉Ga₂₁ oxide", "nominal_atomic_percent": {"Ga": 7.25, "O": 65.46, "Sn": 27.29}, "how_its_cells_were_made": "The learned potential PET-MAD-S 1.6 cooled 6 melts of about 100 atoms (starting temperature 3200 to 3500 K) at 71 to 78 K/ps, with its pressure corrected to DFT's, to 45% of their starting temperature, and then to 300 K in a few ps. VASP, in r²SCAN+rVV10 without spin, then relaxed each glass's atoms and volume at 0 K. Springs kept the hot anions from pairing. So fast a quench leaves more disorder than a real glass has, and the composition may really crystallise or unmix.", "cell": "Number 4 of 6. One cell's values scatter about the glass's.", "atoms_in_the_cell": {"Ga": 6, "O": 63, "Sn": 27}, "structure": {"method": "A learned potential's quench, last relaxed in r²SCAN+rVV10 by our DFT code.", "cubic_cell_side_angstrom": 10.637, "positions_angstrom": {"Ga": [[7.81, 6.93, 6.91], [3.18, 2.64, 2.98], [5.15, 5.68, 0.15], [3.62, 2.22, 6.06], [9.19, 2.51, 9.23], [7.32, 4.57, 8.82]], "O": [[7.3, 4.11, 5.09], [9.83, 7.38, 3.79], [2.66, 4.59, 8.16], [10.02, 8.7, 6.78], [3.65, 5.79, 1.16], [7.78, 5.9, 3.12], [4.86, 5.4, 3.59], [6.58, 1.86, 9.64], [1.45, 6.07, 4.6], [6.6, 5.64, 7.48], [1.5, 7.03, 1.84], [0.84, 9.73, 0.97], [6.89, 7.23, 5.19], [4.21, 6.78, 9.54], [1.0, 6.64, 9.81], [5.21, 2.59, 7.05], [0.22, 2.91, 8.28], [3.51, 7.57, 3.71], [3.53, 8.87, 0.56], [4.63, 0.52, 0.3], [0.98, 6.67, 7.05], [9.91, 1.62, 3.14], [2.84, 1.67, 7.84], [2.3, 8.73, 6.05], [8.85, 9.39, 2.3], [5.53, 4.5, 9.41], [6.8, 0.5, 1.85], [8.21, 9.78, 4.77], [6.82, 0.45, 6.94], [1.73, 1.0, 10.08], [9.27, 7.02, 1.04], [1.98, 3.06, 5.8], [10.41, 4.08, 5.59], [8.57, 4.14, 10.15], [3.83, 5.41, 6.02], [4.82, 7.51, 6.99], [8.96, 1.52, 5.84], [3.89, 10.35, 2.64], [7.47, 8.71, 7.46], [9.56, 8.93, 9.78], [1.03, 3.77, 0.29], [1.11, 9.12, 3.78], [5.04, 9.17, 5.03], [9.81, 4.34, 2.56], [9.78, 1.66, 0.23], [0.54, 0.39, 6.47], [6.15, 8.2, 2.59], [4.29, 2.79, 4.44], [1.94, 1.51, 2.22], [9.31, 0.66, 8.51], [6.48, 9.01, 10.34], [6.8, 1.78, 4.21], [7.13, 3.54, 1.84], [4.7, 3.01, 2.0], [9.24, 6.34, 5.95], [4.31, 10.24, 8.1], [6.89, 6.18, 0.36], [1.27, 9.38, 8.75], [3.84, 2.74, 10.06], [8.06, 3.19, 7.81], [1.97, 4.0, 2.93], [3.18, 0.49, 5.54], [8.74, 6.72, 8.71]], "Sn": [[2.68, 0.06, 0.98], [1.99, 3.03, 9.38], [8.41, 5.13, 1.31], [9.07, 5.05, 4.46], [10.63, 8.33, 2.16], [2.58, 7.2, 0.08], [7.11, 2.35, 6.21], [4.76, 1.5, 8.8], [4.93, 6.96, 4.98], [0.54, 7.8, 5.34], [2.27, 10.35, 7.28], [10.63, 7.67, 8.5], [10.6, 10.63, 9.95], [4.54, 5.65, 7.91], [5.47, 9.54, 1.34], [8.78, 10.29, 6.78], [7.85, 8.02, 3.6], [2.72, 5.83, 2.99], [6.0, 2.08, 0.85], [5.66, 9.37, 6.91], [8.26, 0.59, 3.31], [7.99, 7.81, 10.29], [5.95, 3.68, 3.57], [3.12, 9.52, 4.3], [1.77, 5.0, 6.3], [0.13, 2.29, 6.33], [0.27, 2.74, 1.79]]}}, "density": {"method": "The volume that VASP's r²SCAN+rVV10 gave after the learned potential's quench.", "known_error": "It was 4% from the measured density (root mean square) in 45 oxide glasses and dense films.", "g_per_cm3": 6.39}, "thermal_conductivity": {"method": "Calculated by the harmonic theory of Allen and Feldman, in r²SCAN+rVV10 without spin, by our plane-wave PAW DFT code. That relaxed the cell's atoms again at its volume, to 0.003 eV/Å, and found its force constants by perturbation theory, at 500 eV and Γ. They were interpolated to 4×4×4 wavevectors, with the long-ranged forces of the Born charges. A mode's diffusivity sums its couplings to the others by the heat flux, and we gave that sum's delta function a Gaussian's standard deviation of 1.2 meV, which is four spacings of the lower half of the modes. The modes have Bose–Einstein statistics, and the structure is frozen at every temperature. Anharmonicity, the long free paths of sound waves, any electrons' heat and a film's interfaces are left out.", "known_error": "It usually reads low, and it failed its check on films. For about 55 bulk oxide glasses at room temperature, it gave a median 0.8 of the measured value, and 0.65 to 1.1 for eight in ten. About a quarter of those were measured as diffusivities, which we multiplied by our own heat capacities. For 19 oxide and nitride films the median was 0.8 too, but that range was 0.5 to 1.6, and it predicted the changes between one laboratory's films no better than assuming none. In–Zn and In–Ga–Zn oxides read 0.45 to 0.75, and no oxide of Hf or Zr could be checked. Other temperatures are nearly unchecked, and the cold values can be much lower still, as Si₃N₄'s was at 100 K.", "at_300_k_w_per_m_k": 0.78, "along_x_y_and_z_at_300_k_w_per_m_k": [0.813, 0.763, 0.763], "by_temperature_w_per_m_k": {"100 K": 0.406, "150 K": 0.55, "200 K": 0.653, "250 K": 0.727, "300 K": 0.78, "400 K": 0.845, "500 K": 0.882, "600 K": 0.903}}, "dielectric_response": {"method": "Perturbation theory in r²SCAN+rVV10 by our DFT code, on a shifted 2×2×2 mesh, with the ions' part from the harmonic modes at Γ. One soft mode can dominate that part in a cell.", "known_error": "These weren't themselves checked against measurements. In 356 oxide cells both constants were a median 2% above those of a method in VASP, whose static constant erred by about 25% against measured oxides. That one was 1.6 to 1.8 times too high for five of nine films with much La or Zr, and only 0.4 to 0.6 of the four highest measured constants, those of Nb₂O₅, SrTa₂O₆, LaLuO₃ and a bismuth borate.", "electronic_dielectric_constant": 4.19, "static_dielectric_constant": 12.8, "mean_born_charges_e": {"Ga": 3.05, "O": -2.06, "Sn": 4.13}}, "run_times": ["r²SCAN+rVV10 relaxation, perturbation theory with a field and Allen–Feldman sums in our DFT code (96 atoms): 560 s on 16 vCPUs (AMD EPYC)."]}